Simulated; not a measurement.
{"material": "amorphous Hf₅₉Zr₄₁ oxynitride with 27% N", "family": "amorphous high-κ oxides", "design": {"base": "Zr", "second": "Hf", "second_percent": 59, "third": null, "third_percent": 0, "fourth": null, "fourth_percent": 0, "nitrogen": 27}, "nominal_atomic_percent": {"Hf": 21.36, "N": 17.22, "O": 46.57, "Zr": 14.84}, "method": "One cell of this glass, which learned potentials quenched from the melt and DFT then relaxed. One cell's values scatter about the glass's. Springs kept the hot anions from pairing. So fast a quench leaves more disorder than a real glass has, and the composition may really crystallise or unmix. VASP then calculated the cells in r²SCAN+rVV10 at one k-point, without spin. A cell counts as relaxed if no force is over 0.15 eV/Å. A learned potential proposes how the ions follow a strain or a field, and directions in which it slides are pinned. That can leave one cell's modulus a fifth too high. The moduli are Voigt's averages, an upper bound. Neighbours are counted within 1.32 times the cation's usual distance to its three nearest anions, and their means are over the cations. The mean bond length averages each kind of bond's median. The formation energy is from the elements' crystals and molecules, whose runs had their own cutoff and k-meshes, with no correction. The electrons' responses are plain r²SCAN's. The spectrum is of independent electrons on a finer mesh, with the empty bands raised by HSE06's shift. Tauc's line is fitted where α is 30,000 to 200,000 per cm, and no gap is given where it ends well below the cells' lowest transitions. The index is at 633 nm, from ε∞ in a finite field, with that spectrum's dispersion.", "check_against_measurements": {"summary": "Against measurements on dense films and bulk glasses of oxides and oxynitrides, this method's mean error, and its root-mean-square error in a change, were: density 1% low and 5% (45 cases); Young's modulus 18% low and 21% (29 cases); index 1% high and 3% (34 cases); dielectric constant κ 3% low and 37% (76 cases); Tauc gap 13% low and 23% (31 cases, and 1 with no value). Over amorphous materials of all sorts, they were 1% high and 2% for 50 bond lengths, and 1% high and 13% for 53 coordination numbers. No formation energy or thermal conductivity was compared.", "properties": {"density": {"bar": "met", "least_change_taken_as_resolved": "12%"}, "Young's modulus": {"bar": "missed, with an error in a change of 21% (23% among films), against a bar of 11% and 64% for predicting no change", "least_change_taken_as_resolved": "26%"}, "refractive index": {"bar": "missed, with an error in a change of 4.1% among films, against a bar of 3.5% and 19% for predicting no change", "least_change_taken_as_resolved": "7%"}, "dielectric constant κ": {"bar": "missed, with an error in a change of 37% (45% among films), against a bar of 15% and 90% for predicting no change", "least_change_taken_as_resolved": "57%"}, "Tauc gap": {"bar": "missed, with an error in a change of 23%, against a bar of 9% and 39% for predicting no change", "least_change_taken_as_resolved": "26%"}, "mean bond length": {"bar": "missed, with an error in a change of 2.7% among films, against a bar of 2% and 22% for predicting no change", "least_change_taken_as_resolved": "4%"}, "mean coordination number": {"bar": "missed, with an error in a change of 13% (15% among films), against a bar of 10% and 69% for predicting no change", "least_change_taken_as_resolved": "17%"}}}, "known_limit": "In the comparison with measurements, five of nine films with much La or Zr had a calculated κ of 1.6 to 1.8 times the measured one, though two of LaLuO₃ had a third too little. So a rise in κ that comes from adding either may not be real.", "atoms_in_the_cell": {"Hf": 22, "N": 18, "O": 49, "Zr": 16}, "density_g_per_cm3": 7.888, "youngs_modulus_gpa": 136.804, "mean_coordination": 6.0, "mean_bond_length_angstrom": 2.124, "formation_energy_ev_per_atom": -3.108, "static_dielectric_constant": 23.102, "refractive_index": 2.334, "tauc_gap_ev": 3.859, "bulk_modulus_gpa": 138.036, "shear_modulus_gpa": 51.244, "electronic_dielectric_constant": 5.177, "hse06_gap_between_levels_at_gamma_ev": 3.877, "failures": [], "structure_from_the_learned_potential": {"cubic_cell_side_angstrom": 11.069, "positions_angstrom": {"Hf": [[6.008, 2.868, 2.137], [1.976, 2.265, 8.39], [9.528, 6.599, 5.946], [9.129, 1.908, 0.471], [3.429, 11.016, 4.095], [10.547, 7.9, 0.646], [6.462, 1.43, 6.537], [3.111, 5.354, 2.923], [6.723, 8.948, 5.302], [0.621, 10.941, 1.381], [9.191, 10.555, 6.335], [6.227, 5.77, 10.522], [3.847, 8.321, 6.075], [1.208, 7.148, 7.829], [8.876, 3.41, 4.012], [7.132, 4.658, 7.313], [5.413, 9.956, 8.298], [5.902, 5.518, 4.562], [2.69, 9.954, 9.858], [0.551, 5.145, 4.623], [8.433, 7.973, 8.501], [3.781, 2.986, 5.098]], "N": [[0.59, 6.905, 5.85], [4.904, 9.442, 4.579], [8.061, 2.35, 2.35], [9.873, 4.613, 5.654], [3.51, 9.681, 7.574], [4.826, 4.11, 3.4], [6.608, 7.083, 0.949], [10.142, 1.932, 4.805], [0.494, 6.27, 10.905], [2.087, 3.908, 4.32], [1.727, 0.287, 8.701], [10.11, 3.693, 10.96], [2.253, 1.124, 5.544], [5.129, 4.607, 6.227], [2.553, 0.29, 0.469], [4.847, 2.007, 0.62], [4.759, 10.155, 10.29], [0.252, 3.187, 8.121]], "O": [[5.936, 0.891, 2.704], [1.783, 5.387, 8.803], [7.453, 6.099, 6.004], [5.745, 4.015, 8.724], [8.728, 8.703, 1.743], [5.53, 1.132, 8.289], [6.161, 9.581, 1.918], [2.281, 9.241, 5.05], [3.595, 9.749, 2.376], [9.811, 0.396, 1.997], [1.368, 11.038, 3.29], [10.112, 6.61, 8.099], [7.557, 5.007, 3.4], [0.853, 2.142, 1.794], [2.49, 7.921, 9.685], [9.664, 7.327, 4.077], [7.4, 6.151, 8.896], [5.706, 8.179, 6.905], [1.321, 6.406, 3.223], [8.818, 3.975, 8.161], [6.623, 7.484, 3.847], [7.756, 2.064, 10.118], [4.35, 5.817, 9.823], [0.38, 8.901, 2.167], [2.877, 2.969, 9.972], [2.274, 4.511, 1.207], [9.132, 8.299, 10.336], [10.771, 0.532, 7.211], [3.177, 3.232, 7.112], [9.05, 9.975, 8.335], [8.556, 8.444, 6.47], [4.183, 6.711, 4.181], [3.347, 1.709, 3.027], [6.394, 4.071, 0.406], [0.621, 9.039, 8.004], [10.842, 9.804, 5.389], [6.757, 8.726, 9.305], [9.711, 6.203, 1.542], [7.462, 3.171, 5.764], [8.054, 10.357, 4.513], [7.717, 11.032, 0.514], [8.396, 1.237, 7.076], [10.607, 0.834, 10.679], [6.722, 10.514, 6.709], [3.595, 6.848, 1.511], [3.136, 6.675, 7.046], [4.969, 1.323, 5.222], [10.54, 4.182, 3.125], [0.604, 9.532, 10.768]], "Zr": [[0.938, 1.89, 3.915], [2.72, 2.296, 0.856], [7.857, 0.089, 2.588], [10.525, 4.675, 9.197], [2.552, 6.291, 10.783], [4.674, 11.024, 1.082], [10.782, 10.633, 9.165], [7.282, 9.073, 0.229], [0.083, 4.704, 1.234], [4.847, 8.202, 2.686], [9.854, 2.664, 6.791], [3.872, 4.962, 7.91], [1.523, 10.578, 6.634], [8.093, 6.865, 2.46], [5.893, 2.389, 9.958], [0.495, 8.394, 4.159]]}}, "structure_relaxed_by_dft": {"cubic_cell_side_angstrom": 11.057, "positions_angstrom": {"Hf": [[5.993, 2.858, 2.165], [2.011, 2.26, 8.378], [9.527, 6.605, 5.94], [9.081, 1.894, 0.469], [3.466, 11.032, 4.089], [10.547, 7.884, 0.664], [6.446, 1.418, 6.519], [3.116, 5.356, 2.91], [6.732, 8.907, 5.298], [0.622, 10.925, 1.369], [9.171, 10.555, 6.317], [6.227, 5.739, 10.478], [3.835, 8.312, 6.074], [1.199, 7.144, 7.853], [8.856, 3.392, 4.024], [7.132, 4.662, 7.307], [5.408, 9.951, 8.283], [5.89, 5.509, 4.561], [2.68, 9.941, 9.82], [0.554, 5.14, 4.62], [8.452, 7.975, 8.497], [3.773, 3.01, 5.106]], "N": [[0.605, 6.915, 5.84], [4.905, 9.422, 4.569], [8.041, 2.319, 2.361], [9.855, 4.601, 5.669], [3.494, 9.684, 7.575], [4.804, 4.113, 3.417], [6.641, 7.063, 0.908], [10.136, 1.908, 4.816], [0.485, 6.234, 10.895], [2.087, 3.903, 4.294], [1.704, 0.286, 8.68], [10.055, 3.692, 10.966], [2.245, 1.144, 5.539], [5.127, 4.595, 6.234], [2.559, 0.291, 0.458], [4.852, 1.99, 0.649], [4.762, 10.142, 10.266], [0.255, 3.135, 8.19]], "O": [[5.916, 0.868, 2.728], [1.78, 5.371, 8.803], [7.446, 6.108, 5.994], [5.755, 4.059, 8.738], [8.731, 8.682, 1.734], [5.508, 1.139, 8.26], [6.158, 9.551, 1.904], [2.293, 9.25, 5.04], [3.588, 9.763, 2.372], [9.805, 0.403, 2.016], [1.372, 11.053, 3.273], [10.115, 6.61, 8.09], [7.539, 4.976, 3.384], [0.853, 2.181, 1.753], [2.46, 7.908, 9.661], [9.665, 7.317, 4.068], [7.422, 6.147, 8.87], [5.685, 8.168, 6.891], [1.317, 6.384, 3.202], [8.816, 3.954, 8.156], [6.609, 7.466, 3.826], [7.693, 2.076, 10.113], [4.354, 5.869, 9.801], [0.401, 8.892, 2.164], [3.018, 2.963, 9.913], [2.303, 4.508, 1.18], [9.167, 8.321, 10.316], [10.747, 0.531, 7.206], [3.092, 3.299, 7.06], [9.033, 9.982, 8.309], [8.547, 8.431, 6.466], [4.168, 6.694, 4.192], [3.348, 1.723, 2.993], [6.327, 4.064, 0.432], [0.604, 9.031, 8.008], [10.829, 9.79, 5.39], [6.777, 8.734, 9.273], [9.724, 6.177, 1.561], [7.447, 3.164, 5.74], [8.038, 10.336, 4.505], [7.692, 11.021, 0.517], [8.376, 1.244, 7.066], [10.576, 0.825, 10.689], [6.713, 10.501, 6.675], [3.6, 6.853, 1.515], [3.122, 6.676, 7.054], [4.937, 1.324, 5.218], [10.532, 4.144, 3.146], [0.61, 9.527, 10.764]], "Zr": [[0.921, 1.9, 3.888], [2.744, 2.297, 0.854], [7.856, 0.068, 2.585], [10.494, 4.661, 9.205], [2.556, 6.277, 10.78], [4.694, 10.997, 1.076], [10.755, 10.625, 9.161], [7.284, 9.032, 0.218], [0.086, 4.656, 1.252], [4.831, 8.21, 2.703], [9.863, 2.638, 6.811], [3.853, 4.971, 7.917], [1.508, 10.583, 6.615], [8.099, 6.841, 2.458], [5.817, 2.397, 9.947], [0.518, 8.398, 4.165]]}}, "run_times": ["melt and quench on the learned potential PET-MAD-S 1.6 (with VASP's single points, to correct its pressure), 6 runs (97 to 105 atoms): 3,573 to 10,394 s each on 4 vCPUs (AMD EPYC, Intel Xeon).", "r²SCAN+rVV10 relaxation in VASP, 6 runs (97 to 105 atoms): 445 to 2,158 s each on 16 vCPUs (AMD EPYC).", "r²SCAN response to a field in VASP, 4 runs (97 to 105 atoms): 1,060 to 1,370 s each on 16 vCPUs (AMD EPYC, Intel Xeon).", "r²SCAN+rVV10 force constants in VASP, 4 runs (97 to 105 atoms): 473 to 813 s each on 16 vCPUs (AMD EPYC, Intel Xeon).", "r²SCAN+rVV10 elastic constants in VASP, 6 runs (97 to 105 atoms): 803 to 1,393 s each on 16 vCPUs (AMD EPYC, Intel Xeon).", "HSE06 levels in VASP, 4 runs (97 to 105 atoms): 221 to 474 s each on 16 vCPUs (AMD EPYC, Intel Xeon).", "r²SCAN optical spectrum in VASP, 4 runs (97 to 105 atoms): 551 to 1,331 s each on 16 vCPUs (AMD EPYC, Intel Xeon)."]}